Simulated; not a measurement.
{"formula": "K2EuF6", "space_group": "Immm", "property": "refractive index and optical absorption", "method": {"name": "r²SCAN by independent particles, moved to HSE06's gap, without excitons, local fields, phonons or spin–orbit coupling", "program": "dft", "known_error": "We have no test on magnets, and in our tests on 54 other crystals with direct gaps over 1.2 eV, it missed the refractive index measured below the gap by 3% on average."}, "notes": ["Spin–orbit coupling, which is left out, splits a partly filled f shell, and may change the gap and this spectrum markedly.", "The onsets share the error of HSE06's gap. We have no test on trivalent europium, whose empty 4f level may set the gap, and in our tests on three chalcogenides of divalent europium, whose gaps start from 4f levels, HSE06 was 1 to 1.5 eV narrower than the measured gap.", "Coordinates of k are in the reciprocal axes of the conventional cell.", "The remaining notes are on the crystal's structure and ground state.", "r²SCAN puts Eu's filled 4f levels too high, which narrows the gap of a compound of divalent Eu or closes it, and its volume can be 5% too small. It also binds trivalent Eu too weakly, by about 0.6 eV for each Eu atom beyond its usual error, in our test against measurement.", "Beside the open 4f shell of trivalent Ce, Eu or Yb, the gap in r²SCAN usually opens at the 4f levels, and was 4 to 8 times too narrow in our tests on five oxides.", "r²SCAN can choose the wrong magnetic order, or give one to a crystal that really has none."], "caution": "Some of these results are doubtful; see the notes after them.", "values": {"refractive_index_at_long_wavelengths": 1.84, "electronic_permittivity": 3.4, "refractive_index_at_589_nm": 1.72, "refractive_index_at_589_nm_by_polarisation": {"along a": 0.74, "along b": 1.83, "along c": 2.57}, "birefringence_at_long_wavelengths": 0.121, "birefringence_at_589_nm": 1.836, "abbe_number": null, "onset_of_direct_absorption_at_1_per_μm_eV": 1.12, "onset_above_band_gap_eV": 0.01, "onset_of_direct_absorption_at_10_per_μm_eV": 1.33, "direct_absorption_at_589_nm_per_μm": 13, "efficiency_of_an_ideal_solar_cell_0.5_μm_thick_by_direct_absorption_percent": 31.6}, "structure": {"cell": {"a": 4.033, "b": 6.112, "c": 12.105}, "sites": [["K", "4i", 0, 0, 0.3354], ["Eu", "2a", 0, 0, 0], ["F", "4h", 0, 0.2986, 0.5], ["F", "8l", 0, 0.2203, 0.1411]], "relaxed_in": "r²SCAN", "starting_structure": "a guess, made by putting other elements into another crystal's structure, and relaxing or resizing it with learned potentials"}, "ground_state": {"method": "r²SCAN", "program": "dft", "energy_above_hull_meV_per_atom": 0, "magnetic_order": "ferromagnetic", "kind_of_order_is_decided_in_this_method": false}, "notes_on_the_results": {"notes": ["Every transition is moved up by 0.80 eV, which makes the least direct gap 1.12 eV, as in HSE06. That is also its band gap, to within 0.02 eV.", "The transition across r²SCAN's least direct gap, at a point near k = (0.47, 0.01, 0.03), is forbidden or nearly so: its Kane energy 2|p|²/m is under 0.01 eV. No transition at that point up to 3.0 eV higher has a mean Kane energy of 1 eV.", "Some polarisation reaches 1 per μm at 1.12 eV, and at 1.26 eV all of them do, a spread of 0.15 eV. By axis, it is first reached at 1.26 eV along a, 1.12 eV along b and 1.12 eV along c.", "Up to 8 eV, the mean ε₂, smoothed by 0.1 eV, has 6 peaks, of which the lowest in energy and the most prominent are 2.2 at 1.4 eV, 1.8 at 1.9 eV, 3.1 at 3.2 eV and 3.8 at 3.6 eV.", "Light of 589 nm lies above the direct gap, so the index there is the real part of a complex one, which we haven't tested and which can change fast with the wavelength. The mean index doesn't rise from 656 nm to 486, where it is 1.99 and 1.60, so it has no Abbe number.", "The mean indices, the absorption, its onsets and the efficiency are from n and k averaged over the three principal polarisations, whose permittivities are the eigenvalues of the complex tensor. The electronic permittivity is the mean of those eigenvalues in the static limit, and so needn't be the mean index squared. At 589 nm the three polarisations have indices of 0.74, 1.83 and 2.57, and coefficients 4πk/λ of 23, 5.3 and 12 per μm. Where the polarisations differ much, a real film or powder can be far from their mean, depending on its grains' size and orientation. Strong transitions at lower photon energies push at least one polarisation's ε₁ near or below zero there. Local fields and those transitions' lifetimes would move and weaken that resonance, so the values at this wavelength are only rough.", "Sunlight (AM1.5G) offers 44.1 mA/cm² above the band gap of 1.11 eV, of which a film 500 nm thick on a mirror, with no reflection at its front, absorbs 42.3. With only the radiative loss of a perfect absorber with that gap, a film's efficiency would be 31.6%. That is as uncertain as the absorption near the edge.", "At photon energies where a polarisation has a negative ε₁ and an ε₂ under 0.05, it reflects light and hardly absorbs it, so its k counts as zero in the absorption, the onsets and the efficiency.", "The shift exceeds the gap that it corrects, so the strength of the absorption near the edge is uncertain. Where that absorption is strong, the index is uncertain too, even at long wavelengths. In a magnet one shift for all transitions is crude, and those within an ion's own shell, which colour many such crystals, are missing. r²SCAN misplaces the f levels of Eu, so the transitions from or to them are unreliable.", "The remaining notes are on the crystal's structure and ground state.", "Learned potentials relaxed some other structures of this formula and put them higher, and DFT didn't calculate them, so one may still be lower.", "Its Eu has a moment of about 6 μB, which marks it as trivalent, or nearly so. The real trivalent ion has no moment in its ground state, since its orbital moment, which is left out here, cancels its spin. r²SCAN also puts its one empty majority-spin 4f level at or just above the Fermi level, which closes any real gap or makes it far too narrow.", "The magnetic order is undecided, since the lowest states are too close to rank with confidence."]}, "run_times": {"this_property": ["HSE06 single point with band energies (9 atoms, 48 k-points, bands at 4 k-points, spin-polarised): 26 s on 16 vCPUs (Intel Xeon).", "r²SCAN single point with independent-particle optics (9 atoms, 324 k-points, 84 bands, k·p interpolation between the k-points, spin-polarised): 1.9 min on 4 vCPUs (Intel Xeon).", "r²SCAN single point with independent-particle optics (9 atoms, 324 k-points, 1 k-point for the optics, 24 empty bands, spin-polarised): 91 s on 4 vCPUs (Intel Xeon).", "Together these used 21 vCPU-minutes."]}}